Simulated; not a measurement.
{"formula": "CaMnF4", "space_group": "P4/nbm", "property": "magnetocrystalline anisotropy and orbital moments", "method": {"name": "r²SCAN with spin–orbit coupling, in the projected form, by second variation, without the spins' canting", "program": "dft", "known_error": "On insulators with first-row d³ or high-spin d⁵ ions in our tests, it missed the measured anisotropy by up to 0.35 meV per magnetic atom. On eight of those in the DFT code, second variation missed by up to 0.13 meV, which was half of that crystal's measured value, and gave the wrong sign for one with a tiny anisotropy. r²SCAN has no unique form for spins that can tilt. On 60 random magnets with small cells, in the DFT code but with older PAW data and coarser k-meshes, the spin–orbit part in its multicollinear form, which we trust less, differed from the projected form's by a median of 21%, and had the other sign for 6."}, "notes": ["These values belong to the calculated collinear order, which may well not be the real one, and another order would have others.", "In the calculated order, spins are opposed in all of the Mn–Mn pairs at 3.81 Å and in none at 5.30 Å. The real crystal's pattern can be another.", "Spin–orbit coupling is added to the collinear state by second variation. In r²SCAN the spin moments within atomic spheres are Mn ±4.21 μB. This calculation leaves out the U, so its moments and gap differ from the ground state's. Without spin–orbit coupling, and on a rough k-mesh, the gap is about 4.3 eV.", "The anisotropy is for 0 K, and includes the dipolar energy.", "The remaining notes are on the crystal's structure and ground state.", "In our tests on five chlorides and bromides, the gap in r²SCAN with a U was up to 1.5 eV too narrow. We have tested no fluoride, whose gap may be several eV too narrow.", "r²SCAN+U can choose the wrong magnetic order, or give one to a crystal that really has none."], "caution": "Some of these results are doubtful; see the notes after them.", "values": {"anisotropy_constant_MJ_per_m3": 0.12, "anisotropy_energy_meV_per_magnetic_atom": 0.056, "easy_axis": "c", "direction_is_clear_of_the_known_error": false}, "structure": {"origin_choice": 2, "cell": {"a": 5.39, "c": 5.301}, "sites": [["Ca", "2a", 0.25, 0.25, 0], ["Mn", "2d", 0.75, 0.25, 0.5], ["F", "8m", 0.0399, 0.9601, 0.251]], "relaxed_in": "r²SCAN+U (U = 1.7 eV on Mn)", "starting_structure": "a calculated one from the Alexandria database"}, "ground_state": {"method": "r²SCAN+U", "program": "dft", "energy_above_hull_meV_per_atom": 13, "magnetic_order": "antiferromagnetic"}, "notes_on_the_results": {"notes": ["The easiest direction comes out as c. Spins along a cost 0.056 meV per magnetic atom more, and along b, the hardest, 0.056. The barrier between the first two is K = 0.116 MJ/m³. In our tests on insulators semilocal functionals have missed by as much as this K, so which direction is easiest is in some doubt.", "In meV per magnetic atom, the energy along a less that along c is made of +0.000 from spin–orbit coupling in second variation and +0.055 from the dipolar fields between the atoms (without a sample's shape). Half the change in each element's spin–orbit energy is Ca +0.000, Mn +0.004, F −0.003. That splits what two elements cause together equally between them, and would add up to the first part if second order were exact.", "Orbital moments projected on orthogonalised (Löwdin) atomic orbitals are all under 0.002 μB.", "The dipolar part is summed over the spin density of the run without spin–orbit coupling. It leaves out each atom's field on itself, taking an atom to be all the points that lie nearest to it. With touching spheres as the atoms, it would be +0.049 meV per magnetic atom, in place of +0.055.", "In its projected form, r²SCAN sees the spin density only along the direction that is being tested, so a tilt of the spins away from that direction has no exchange field. Symmetry lets the spins cant when they lie along some of these directions. The projected form leaves out the energy of that canting, which can exceed the whole anisotropy, and reverse its sign. Second variation in the multicollinear form, which includes canting but can also give an ion a false anisotropy, above all one of spin ½, would make the whole energy along a less that along c +0.060 meV per magnetic atom, in place of +0.056.", "By the DFT code's own check, second variation's spin–orbit part may be off even in sign, through terms of higher order in the coupling or too coarse a k-mesh.", "The finest k-mesh has 432 points, with a smearing of 0.05 eV. The directions are compared by their free energies at that smearing. The PAW data and the cutoff, of 627 eV, are the defaults of the DFT code.", "The remaining notes are on the crystal's structure and ground state.", "The crystal's relaxation moved far from the starting structure.", "The crystal's relaxation began in space group Pnc2 with 12 atoms in the primitive cell, and ended within 0.03 Å of the higher symmetry of space group P4/nbm."]}, "run_times": {"this_property": ["r²SCAN single point (12 atoms, 54 k-points, spin-polarised): 20 s on 4 vCPUs (Intel Xeon).", "NumPy and SciPy, dipolar sum over the spin density: 8 s on 4 vCPUs (Intel Xeon).", "r²SCAN single point with force-theorem magnetic anisotropy, continued from the converged state, 2 runs (12 atoms, 54 k-points, 432-point k-mesh for the non-self-consistent bands, spin-polarised): 2.7 to 3.9 min each on 4 vCPUs (Intel Xeon).", "Together these used 28 vCPU-minutes."]}}